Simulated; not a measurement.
{"material": "amorphous Ta₇₅Hf₁₉La₆ oxide", "family": "optical oxide films and glasses", "design": {"base": "Ta", "second": "Hf", "second_percent": 19, "third": "La", "third_percent": 6, "fourth": null, "fourth_percent": 0}, "nominal_atomic_percent": {"Hf": 5.68, "La": 1.79, "O": 70.1, "Ta": 22.42}, "method": "One cell of this glass, which learned potentials quenched from the melt and DFT then relaxed. One cell's values scatter about the glass's. Springs kept the hot anions from pairing. So fast a quench leaves more disorder than a real glass has, and the composition may really crystallise or unmix. VASP then calculated the cells in r²SCAN+rVV10 at one k-point, without spin. A cell counts as relaxed if no force is over 0.15 eV/Å. A learned potential proposes how the ions follow a strain or a field, and directions in which it slides are pinned. That can leave one cell's modulus a fifth too high. The moduli are Voigt's averages, an upper bound. Neighbours are counted within 1.32 times the cation's usual distance to its three nearest anions, and their means are over the cations. The mean bond length averages each kind of bond's median. The formation energy is from the elements' crystals and molecules, whose runs had their own cutoff and k-meshes, with no correction. The electrons' responses are plain r²SCAN's. The spectrum is of independent electrons on a finer mesh, with the empty bands raised by HSE06's shift. Tauc's line is fitted where α is 30,000 to 200,000 per cm, and no gap is given where it ends well below the cells' lowest transitions. The index is at 633 nm, from ε∞ in a finite field, with that spectrum's dispersion.", "check_against_measurements": {"summary": "Against measurements on dense films and bulk glasses of oxides and oxynitrides, this method's mean error, and its root-mean-square error in a change, were: density 1% low and 5% (45 cases); Young's modulus 18% low and 21% (29 cases); index 1% high and 3% (34 cases); dielectric constant κ 3% low and 37% (76 cases); Tauc gap 13% low and 23% (31 cases, and 1 with no value). Over amorphous materials of all sorts, they were 1% high and 2% for 50 bond lengths, and 1% high and 13% for 53 coordination numbers. No formation energy or thermal conductivity was compared.", "properties": {"density": {"bar": "met", "least_change_taken_as_resolved": "12%"}, "Young's modulus": {"bar": "missed, with an error in a change of 21% (23% among films), against a bar of 11% and 64% for predicting no change", "least_change_taken_as_resolved": "26%"}, "refractive index": {"bar": "missed, with an error in a change of 4.1% among films, against a bar of 3.5% and 19% for predicting no change", "least_change_taken_as_resolved": "7%"}, "dielectric constant κ": {"bar": "missed, with an error in a change of 37% (45% among films), against a bar of 15% and 90% for predicting no change", "least_change_taken_as_resolved": "57%"}, "Tauc gap": {"bar": "missed, with an error in a change of 23%, against a bar of 9% and 39% for predicting no change", "least_change_taken_as_resolved": "26%"}, "mean bond length": {"bar": "missed, with an error in a change of 2.7% among films, against a bar of 2% and 22% for predicting no change", "least_change_taken_as_resolved": "4%"}, "mean coordination number": {"bar": "missed, with an error in a change of 13% (15% among films), against a bar of 10% and 69% for predicting no change", "least_change_taken_as_resolved": "17%"}}}, "atoms_in_the_cell": {"Hf": 6, "La": 1, "O": 71, "Ta": 23}, "density_g_per_cm3": 7.947, "youngs_modulus_gpa": 95.984, "mean_coordination": 5.833, "mean_bond_length_angstrom": 2.016, "formation_energy_ev_per_atom": -3.169, "static_dielectric_constant": 19.519, "refractive_index": 2.108, "tauc_gap_ev": 4.732, "bulk_modulus_gpa": 81.338, "shear_modulus_gpa": 36.823, "electronic_dielectric_constant": 4.271, "hse06_gap_between_levels_at_gamma_ev": 4.342, "failures": [], "structure_from_the_learned_potential": {"cubic_cell_side_angstrom": 11.113, "positions_angstrom": {"Hf": [[1.952, 6.048, 2.841], [10.696, 5.412, 5.724], [6.156, 3.428, 9.677], [10.024, 1.711, 5.19], [1.726, 8.676, 8.723], [6.09, 0.8, 1.473]], "La": [[7.864, 8.788, 0.927]], "O": [[9.067, 9.2, 10.064], [9.092, 5.768, 4.379], [8.45, 3.118, 10.135], [3.22, 9.203, 1.351], [7.82, 7.952, 3.581], [6.493, 2.269, 0.166], [2.494, 1.902, 4.562], [11.034, 1.48, 3.463], [6.778, 6.771, 1.479], [10.981, 3.552, 10.35], [6.556, 5.058, 3.25], [8.875, 0.463, 4.001], [7.231, 4.59, 8.375], [9.278, 6.602, 7.077], [9.24, 1.783, 7.206], [10.994, 9.502, 7.943], [2.115, 9.014, 6.605], [5.09, 0.059, 8.41], [2.427, 7.733, 3.931], [2.192, 2.929, 1.591], [2.636, 0.889, 7.578], [8.224, 0.603, 1.204], [4.841, 8.109, 10.201], [3.291, 6.181, 6.08], [9.978, 0.755, 9.559], [6.512, 10.437, 3.049], [7.759, 10.59, 7.893], [2.974, 4.532, 3.653], [9.784, 6.19, 10.077], [4.387, 2.655, 9.226], [0.103, 7.5, 5.744], [9.263, 9.722, 2.524], [6.719, 4.423, 5.891], [2.451, 4.562, 9.684], [4.582, 0.964, 2.812], [7.215, 2.385, 2.636], [0.931, 5.509, 7.334], [4.932, 2.971, 4.415], [1.01, 5.33, 0.923], [0.27, 3.24, 5.658], [5.991, 10.043, 0.547], [2.853, 10.038, 9.616], [7.078, 7.125, 8.846], [2.022, 1.785, 10.23], [6.709, 2.111, 8.062], [9.54, 6.993, 1.545], [2.831, 3.53, 6.889], [0.966, 7.737, 1.83], [9.508, 4.199, 7.768], [0.642, 2.464, 8.053], [4.872, 8.136, 7.074], [3.783, 6.247, 1.7], [4.787, 3.59, 1.863], [10.147, 2.065, 1.174], [0.716, 7.953, 10.269], [4.786, 8.698, 4.536], [8.591, 4.459, 1.662], [0.452, 9.663, 4.077], [4.711, 5.371, 8.272], [6.733, 10.206, 5.518], [2.99, 10.323, 3.706], [9.336, 9.538, 5.693], [4.658, 0.361, 5.797], [0.396, 0.513, 6.051], [6.935, 1.801, 5.699], [0.537, 5.523, 4.037], [8.764, 3.311, 5.095], [2.923, 7.154, 8.589], [0.58, 10.599, 1.656], [4.269, 0.527, 11.081], [5.715, 5.022, 10.813]], "Ta": [[11.034, 6.763, 0.375], [3.396, 2.839, 3.12], [1.712, 2.026, 6.281], [3.419, 7.936, 5.628], [5.162, 7.132, 8.587], [8.101, 9.725, 4.204], [9.4, 10.326, 8.719], [6.272, 0.416, 6.975], [5.363, 5.368, 1.509], [7.815, 3.286, 6.913], [8.61, 5.966, 8.595], [2.686, 5.148, 7.787], [1.686, 9.401, 2.649], [0.099, 9.284, 5.862], [10.173, 2.597, 8.853], [10.082, 0.434, 2.277], [1.624, 3.455, 10.942], [8.243, 6.093, 2.82], [6.68, 3.327, 4.261], [4.852, 10.587, 4.18], [8.417, 2.723, 0.91], [4.216, 9.699, 11.043], [3.529, 1.036, 9.217]]}}, "structure_relaxed_by_dft": {"cubic_cell_side_angstrom": 11.079, "positions_angstrom": {"Hf": [[1.959, 6.02, 2.826], [10.675, 5.395, 5.714], [6.101, 3.447, 9.633], [10.008, 1.688, 5.17], [1.731, 8.649, 8.695], [6.056, 0.818, 1.453]], "La": [[7.855, 8.791, 0.885]], "O": [[9.044, 9.183, 9.964], [9.09, 5.692, 4.351], [8.424, 3.11, 10.064], [3.226, 9.167, 1.382], [7.837, 7.922, 3.61], [6.473, 2.283, 0.143], [2.479, 1.884, 4.549], [11.014, 1.497, 3.443], [6.757, 6.787, 1.49], [10.932, 3.587, 10.296], [6.54, 5.048, 3.238], [8.85, 0.469, 3.967], [7.207, 4.58, 8.341], [9.259, 6.581, 7.038], [9.179, 1.745, 7.189], [11.0, 9.463, 7.926], [2.118, 8.984, 6.576], [5.043, 0.056, 8.453], [2.402, 7.714, 3.913], [2.199, 2.904, 1.594], [2.618, 0.871, 7.579], [8.203, 0.61, 1.17], [4.837, 8.069, 10.191], [3.31, 6.153, 6.049], [9.941, 0.734, 9.51], [6.515, 10.404, 3.024], [7.657, 10.544, 7.876], [2.992, 4.526, 3.661], [9.757, 6.166, 10.053], [4.331, 2.654, 9.234], [0.08, 7.48, 5.708], [9.232, 9.697, 2.506], [6.701, 4.423, 5.862], [2.439, 4.546, 9.653], [4.577, 0.957, 2.827], [7.193, 2.382, 2.595], [0.938, 5.505, 7.32], [4.923, 2.952, 4.421], [1.007, 5.288, 0.944], [0.253, 3.222, 5.652], [5.987, 10.03, 0.535], [2.838, 10.005, 9.613], [7.073, 7.111, 8.818], [1.951, 1.757, 10.225], [6.621, 2.124, 8.031], [9.505, 6.984, 1.544], [2.849, 3.507, 6.865], [0.956, 7.711, 1.822], [9.475, 4.164, 7.715], [0.641, 2.449, 8.02], [4.868, 8.135, 7.067], [3.769, 6.25, 1.688], [4.787, 3.586, 1.846], [10.137, 2.061, 1.138], [0.734, 7.911, 10.23], [4.804, 8.634, 4.491], [8.557, 4.459, 1.632], [0.417, 9.66, 4.052], [4.726, 5.326, 8.237], [6.679, 10.194, 5.48], [2.99, 10.272, 3.743], [9.307, 9.587, 5.751], [4.597, 0.335, 5.817], [0.388, 0.494, 6.04], [6.874, 1.784, 5.682], [0.564, 5.488, 4.038], [8.694, 3.246, 5.05], [2.938, 7.116, 8.564], [0.602, 10.566, 1.63], [4.249, 0.539, 0.014], [5.698, 5.056, 10.761]], "Ta": [[11.01, 6.737, 0.384], [3.394, 2.823, 3.123], [1.722, 2.014, 6.284], [3.435, 7.915, 5.602], [5.154, 7.103, 8.57], [8.083, 9.714, 4.203], [9.359, 10.302, 8.604], [6.2, 0.415, 6.99], [5.352, 5.37, 1.504], [7.769, 3.267, 6.889], [8.594, 5.943, 8.563], [2.7, 5.138, 7.76], [1.693, 9.364, 2.663], [0.118, 9.271, 5.853], [10.132, 2.577, 8.833], [10.073, 0.435, 2.249], [1.598, 3.457, 10.924], [8.22, 6.094, 2.815], [6.675, 3.31, 4.233], [4.868, 10.548, 4.183], [8.393, 2.722, 0.881], [4.21, 9.661, 11.024], [3.474, 1.027, 9.244]]}}, "run_times": ["melt and quench on the learned potential PET-MAD-S 1.6, 3 runs (100 atoms): 4,343 to 5,926 s each on 4 vCPUs (Intel Xeon).", "r²SCAN+rVV10 relaxation in VASP, 6 runs (97 to 101 atoms): 353 to 2,217 s each on 16 vCPUs (AMD EPYC, Intel Xeon).", "r²SCAN response to a field in VASP, 4 runs (97 to 101 atoms): 1,477 to 5,125 s each on 16 vCPUs (AMD EPYC, Intel Xeon).", "r²SCAN+rVV10 force constants in VASP, 4 runs (97 to 101 atoms): 710 to 1,078 s each on 16 vCPUs (AMD EPYC, Intel Xeon).", "r²SCAN+rVV10 elastic constants in VASP, 6 runs (97 to 101 atoms): 1,022 to 1,942 s each on 16 vCPUs (AMD EPYC, Intel Xeon).", "HSE06 levels in VASP, 4 runs (97 to 101 atoms): 298 to 445 s each on 16 vCPUs (AMD EPYC, Intel Xeon).", "r²SCAN optical spectrum in VASP, 4 runs (97 to 101 atoms): 694 to 998 s each on 16 vCPUs (AMD EPYC, Intel Xeon).", "melt and quench on the learned potential PET-MAD-S 1.6 (with VASP's single points, to correct its pressure), 3 runs (97 to 101 atoms): 6,928 to 8,053 s each on 4 vCPUs (AMD EPYC)."]}